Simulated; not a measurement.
{"formula": "ZnS", "space_group": "F-43m", "property": "the optical frequencies, with the atoms that move in each", "method": {"name": "lattice dynamics at Γ, starting from the crystal as relaxed in revTPSS", "program": "VASP 6.6.1", "run_in": "revTPSS", "as_run": ["VASP calculated the vibrations at Γ from displacements in revTPSS, for the relaxed crystal."], "in_general": "The harmonic frequencies at the zone centre of the primitive cell are calculated in the ground state's own method and magnetic order, for a metal or an insulator. They leave out the longitudinal shift, anharmonicity and the rest of the zone, so they can't show that a crystal is stable. Against 15 or more crystals' measurements, r²SCAN's and HSE06's highest frequency was typically 2 or 3% off, more if soft. Our DFT code gives the force constants, or VASP the forces on displaced atoms, from which our own scripts take them. The scripts impose the crystal's symmetry and the acoustic sum rule, and find the modes."}, "notes": ["VASP calculated the vibrations at Γ from displacements in revTPSS, for the relaxed crystal."], "structure": {"cell": {"a": 5.413}, "sites": [["Zn", "4a", 0, 0, 0], ["S", "4c", 0.25, 0.25, 0.25]], "relaxed_in": "revTPSS", "starting_structure": "a measured one from the Crystallography Open Database"}, "values": {"lowest_optical_vibration_at_Γ_in_cm⁻¹": 265, "highest_vibration_at_Γ_without_the_longitudinal_shift_in_cm⁻¹": 265}, "notes_on_the_results": {"notes": ["Optical vibrations at Γ in cm⁻¹: 265 (×3). Its kinetic energy is 67% S and 33% Zn. In a polar crystal these are the transverse frequencies.", "Each element's frequency in cm⁻¹, if one of its atoms moved in every primitive cell, all in step, with the other atoms held, as a root mean square over sites and directions: Zn 152 and S 217. That leaves out the forces between an atom and its own copies, the nearest 3.8 Å away, so an atom that moved alone could be far faster. The root mean square of all the frequencies at Γ, with the three acoustic ones as zero, is 187 cm⁻¹."]}, "run_times": {"this_calculation": ["VASP, revTPSS forces in one displaced cell for Γ phonons, 2 runs (2 atoms, 7×7×7 k-mesh): 16 to 17 s each on 16 vCPUs (AMD EPYC)."]}}